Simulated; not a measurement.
{"formula": "GeSi", "space_group": "F-43m", "property": "Seebeck coefficient against doping and temperature", "of": {"carriers": "electrons"}, "method": {"name": "Boltzmann equation at a constant relaxation time, on r²SCAN's bands with spin–orbit coupling", "program": "The DFT code and BoltzTraP2 26.3.1", "known_error": "In our tests on 18 doped crystals with gaps under 1 eV in r²SCAN, it missed 76 measured coefficients by 24 μV/K in the median, and nine in ten by under 100."}, "notes": ["BoltzTraP2 interpolated the bands from 344 k-points that symmetry leaves distinct, and misses further points near the edges by about 1 meV.", "Each mass is that of one parabolic band with as many electrons and the same conductivity or Seebeck coefficient. Those are of the electrons alone, and count the undoped crystal's own among them.", "While one sign of carrier conducts, the coefficient depends on how the relaxation time changes with energy, and not on its length. The second set of values has scattering in proportion to the density of states, which in doped crystals missed measurements by more, nearly always falling short, and sometimes had the wrong sign.", "Doping only moves the Fermi level in the static crystal's bands, which is crude at 10²¹ per cm³. Phonon drag and polarons are left out, and whether the crystal can be so doped or so heated isn't calculated."], "caution": "Some of these results are doubtful; see the notes after them.", "structure": {"cell": {"a": 5.545}, "sites": [["Ge", "4a", 0, 0, 0], ["Si", "4c", 0.25, 0.25, 0.25]], "relaxed_in": "r²SCAN", "starting_structure": "a calculated one from the Materials Project"}, "values": {"net_doping_per_cm3": [1e+18, 1e+19, 1e+20, 1e+21], "seebeck_coefficient_microvolt_per_K": {"300 K": [-514, -318, -138, -38], "600 K": [-598, -405, -214, -78], "900 K": [-230, -445, -269, -116]}, "seebeck_coefficient_with_scattering_by_density_of_states_microvolt_per_K": {"300 K": [-461, -268, -103, -18], "600 K": [-543, -357, -171, -40], "900 K": [-30, -378, -216, -65]}, "conductivity_over_relaxation_time_1e18_per_ohm_m_s": {"300 K": [0.097, 0.96, 9.2, 74], "600 K": [0.089, 0.89, 8.6, 74], "900 K": [0.21, 0.85, 8.2, 75]}, "undoped_seebeck_coefficient_microvolt_per_K": {"600 K": -34, "900 K": -16}, "undoped_seebeck_coefficient_with_scattering_by_density_of_states_microvolt_per_K": {"600 K": 264, "900 K": 159}, "undoped_conductivity_over_relaxation_time_1e18_per_ohm_m_s": {"600 K": 0.0099, "900 K": 0.19}, "undoped_carriers_of_each_sign_per_cm3": {"600 K": 5.6e+16, "900 K": 1.1e+18}, "fermi_level_above_the_conduction_band_bottom_eV": {"300 K": [-0.09, -0.03, 0.05, 0.28], "600 K": [-0.24, -0.12, 0.02, 0.27], "900 K": [-0.36, -0.22, -0.03, 0.26]}, "conductivity_mass_in_electron_masses": {"300 K": [0.29, 0.29, 0.31, 0.38], "600 K": [0.32, 0.32, 0.33, 0.38], "900 K": [0.34, 0.34, 0.34, 0.38]}, "seebeck_mass_in_electron_masses": {"300 K": [1.2, 1.2, 1.2, 1.3], "600 K": [1.2, 1.2, 1.2, 1.3], "900 K": [1.2, 1.2, 1.2, 1.4]}, "highest_power_factor_over_relaxation_time_1e10_W_per_m_K2_s": {"300 K": 18, "600 K": 45, "900 K": 100}, "doping_at_that_power_factor_per_cm3": {"300 K": 9e+19, "600 K": 1e+21, "900 K": 1e+21}, "seebeck_coefficient_at_that_power_factor_microvolt_per_K": {"300 K": -146, "600 K": -78, "900 K": -116}, "with_a_coefficient_of_at_least_100_microvolt_per_K": {"highest_power_factor_over_relaxation_time_1e10_W_per_m_K2_s": {"600 K": 45}, "doping_at_that_power_factor_per_cm3": {"600 K": 3e+20}, "seebeck_coefficient_at_that_power_factor_microvolt_per_K": {"600 K": -136}}, "gap_of_these_bands_eV": 0.72}, "ground_state": {"method": "r²SCAN", "program": "dft", "energy_above_hull_meV_per_atom": 13, "magnetic_order": "none"}, "notes_on_the_results": {"notes": ["The undoped crystal's own electrons and holes change the coefficient by 10 μV/K or more up to 10¹⁹ per cm³ at 900 K, and the second set's often at heavier doping and lower temperature too. Those values hang on the gap, and on giving electrons and holes the same relaxation time. r²SCAN usually makes a gap too narrow. HSE06 gives these bands a gap of 1.04 eV.", "The bands have a gap of 0.72 eV, against a gap of 0.78 eV without spin–orbit coupling.", "Within 0.3 eV of their bottom, the conduction bands have minima at a point near k = (0.83, 0, 0) (6 valleys). Here k is in the reciprocal axes of the conventional cell. Valleys with a barrier of under 15 meV between them count as one.", "The undoped values hang on the gap, and the coefficient above all on the assumption that electrons and holes have the same relaxation time. At 600 and 900 K the two sets disagree even in its sign, so the bands alone don't settle it. At 600 K they hold only for a perfect crystal, since a real one's defects can outnumber so few carriers. At 300 K the gap is too wide for the sums to give them.", "The highest power factor is sought among the dopings of 10¹⁷ to 10²¹ per cm³ that give the coefficient the carriers' own sign, and leave the Fermi level within 0.5 eV of the gap. At 600 and 900 K it is still rising at one of those limits. At 600 K its coefficient is under 100 μV/K in size, so the carriers' own conduction of heat would leave a poor thermoelectric.", "The remaining notes are on the crystal's structure and ground state.", "At its size, the gap in r²SCAN is typically 20 to 40% too narrow, by our tests, and can be under half the real one."]}, "run_times": {"this_property": ["r²SCAN+SOC single point with band energies, 4 runs (2 atoms, 432 k-points): from 6 s (bands at 45 k-points) to 9 s (bands at 157 k-points) on 4 vCPUs (AMD EPYC), summing to 30 s.", "BoltzTraP2, band interpolation and Boltzmann transport (2 atoms, 10 bands, 344 irreducible k-points): 47 s on 4 vCPUs (AMD EPYC).", "BoltzTraP2, band interpolation and search for valleys (2 atoms, 10 bands, 344 irreducible k-points): 60 s on 4 vCPUs (AMD EPYC).", "Together these used 9.1 vCPU-minutes."]}}